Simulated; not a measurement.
{"formula": "MoPt2GeSi2", "space_group": "Pmc2_1", "property": "optical response and colour of a metal", "method": {"name": "r²SCAN", "program": "dft", "known_error": "In our tests on 21 metals, its reflectance near 633 nm missed the measured one by 4 percentage points in the median, but by 19 to 28 in copper, TiN and AuAl₂, and in an earlier test by 38 in VN."}, "notes": ["The spectrum is that of independent particles, without local fields or spin–orbit coupling. The free electrons' damping isn't calculated, but taken as 0.1 eV. The transitions between bands are smeared by 0.1 eV, and their lifetimes, which would smooth peaks and dips, are left out.", "A reflectance is a flat surface's at normal incidence, and the colour is that of its mirror reflection in daylight. They and ε are means over polarisations. The film is free-standing and has that mean ε, and the sunlight is AM1.5G. The sphere is far smaller than the wavelength, and a value for a range is a mean over photon energy.", "The lowest plasmon is taken as the first energy at which ε₁ rises through zero with an ε₂ under 2, or under 5 if that zero is sharp. The strongest peak of energy loss can lie far higher. Over 8 eV ε₁ often grazes zero, so the plasmon can be many eV wide, and another zero could have counted. Its energy hasn't been tested against measurement."], "values": {"unscreened_plasma_energy_of_free_electrons_eV": 3.49, "least_unscreened_plasma_energy_over_polarisations_eV": 2.59, "polarisation_of_plasmon_and_onset": "along a", "lowest_plasmon_eV": 20.42, "interband_onset_eV": null, "reflectance_percent": {"450 nm": 45, "550 nm": 44, "633 nm": 47, "650 nm": 47}, "permittivity_at_633_nm": {"ε1": 12, "ε2": 18}, "interband_ε2": {"0.5 eV": 22, "0.75 eV": 11, "1 eV": 9.4, "1.25 eV": 11, "1.5 eV": 15, "2 eV": 18, "3 eV": 16, "5 eV": 14}, "colour_CIELAB": {"L*": 73, "a*": 2, "b*": 0, "C*": 2}, "sunlight_absorbed_by_an_opaque_piece_percent": 54, "daylight_through_a_10_nm_film_percent": 26, "width_of_hyperbolic_range_eV": 0.0, "absorption_of_a_small_sphere_in_water_um2_per_um3": {"400 to 700 nm": 8.9, "700 to 1350 nm": 4.1}, "mean_interband_ε2_from_800_to_2500_nm": 12}, "structure": {"cell": {"a": 3.511, "b": 9.318, "c": 5.556}, "sites": [["Mo", "2a", 0, 0.1015, 0], ["Pt", "2a", 0, 0.2124, 0.4893], ["Pt", "2b", 0.5, 0.4696, 0.5008], ["Ge", "2b", 0.5, 0.2754, 0.8176], ["Si", "2a", 0, 0.377, 0.1635], ["Si", "2b", 0.5, 0.0648, 0.3256]], "relaxed_in": "r²SCAN", "starting_structure": "a calculated one from the Open Quantum Materials Database"}, "ground_state": {"method": "r²SCAN", "program": "dft", "energy_above_hull_meV_per_atom": 5, "magnetic_order": "none"}, "notes_on_the_results": {"notes": ["The free electrons' plasma energy is 3.49 eV (4.0 along a, 2.6 along b and 3.7 along c). The plasmon is given for light polarised along a, where the crystal conducts best. That polarisation's ε₁ first rises through zero at 1.00 eV, but with an ε₂ of 11 that is too damped to count as a plasmon. The lowest zero that is sharp, or has little loss, is the plasmon at 20.42 eV.", "Up to 8 eV, the mean ε₂ of the transitions between bands has local peaks of 19 at 1.8 eV and 18 at 3.8 eV. For light polarised along a, the ε₂ of the transitions between bands is already over 1 at 0.3 eV, the lowest energy that is looked at, so no onset is given. A clear window, in which it stays under 1 just above the plasmon, is looked for only where the plasmon lies under 5 eV.", "At 633 nm, depending on the polarisation, it reflects 43% along a, 53% along b and 44% along c, a contrast of 10 points.", "Between 0.5 and 5 eV, a small sphere of it in water absorbs with its most prominent peak at 0.93 eV, where its cross-section for each volume is 5.9 μm² per μm³ and ε is −3.0 + 12i for the polarisation that absorbs most. By 5 eV that cross-section has risen further, to 36. The sphere's plasmon needs ε₁ near −3.5 and a small ε₂.", "From 4.52 eV to 5.72 eV, ε₁ is negative for one polarisation and positive for another, and that is the widest of several such stretches. But to count as hyperbolic it has to be larger in size than ε₂ in both, and no such range is 0.05 eV wide. Within that stretch it comes nearest at 4.83 eV, where ε is −2.0 + 17i along a, −0.40 + 14i along b and 2.0 + 16i along c."]}, "run_times": {"this_property": ["r²SCAN single point with independent-particle optics (12 atoms, 324 k-points, 162-point k-mesh for the optics, 159 bands, k·p interpolation between the k-points): 2.3 min on 4 vCPUs (AMD EPYC)."]}}